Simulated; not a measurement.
{"formula": "LuUF6", "space_group": "Fm-3m", "property": "band gap", "method": {"name": "HSE06, without phonons or spin–orbit coupling", "program": "dft", "known_error": "We have no test on such magnets, and in our tests on four magnetic dioxides of actinides HSE06 missed the measured gap by 0.3 eV on average."}, "notes": ["The least direct gap is taken within one spin.", "Spin–orbit coupling, which is left out, splits a partly filled f shell, and may change this gap markedly.", "The remaining notes are on the crystal's structure and ground state.", "The ground state's moments on uranium are the spins alone, without the orbital moments that spin–orbit coupling brings. The real moments on uranium, and their order, may be quite different, or they may vanish.", "r²SCAN+U can choose the wrong magnetic order, or give one to a crystal that really has none."], "caution": "The crystal's structure or ground state is in some doubt; see the notes after the results.", "values": {"band_gap_eV": 2.19, "gap_type": "indirect, but nearly direct", "valence_top_at": "L", "conduction_bottom_at": "Γ", "least_direct_gap_eV": 2.2, "least_direct_gap_at": "Γ", "band_gap_with_spin_orbit_eV": null, "sizes_of_the_largest_moments_within_atomic_spheres_μB": {"U": 2.5}}, "structure": {"cell": {"a": 8.937}, "sites": [["Lu", "4a", 0, 0, 0], ["U", "4b", 0.5, 0.5, 0.5], ["F", "24e", 0.2388, 0, 0]], "relaxed_in": "r²SCAN+U (U = 1 eV on uranium)", "starting_structure": "a calculated one from the Alexandria database"}, "ground_state": {"method": "r²SCAN+U", "program": "dft", "energy_above_hull_meV_per_atom": 137, "band_gap_eV": 1.55, "band_gap_with_spin_orbit_eV": 1.27, "magnetic_order": "ferromagnetic", "kind_of_order_is_decided_in_this_method": false}, "notes_on_the_results": {"notes": ["Both edges belong to the majority spin.", "HSE06 with spin–orbit coupling isn't set up here for magnets. The change that the coupling makes in r²SCAN+U would leave a gap of 1.91 eV, but what it does to this partly filled shell there needn't hold in HSE06.", "The remaining notes are on the crystal's structure and ground state.", "The magnetic order is undecided, since the lowest states are too close to rank with confidence.", "The gap depends on the order: in r²SCAN+U and on the same k-points, another state, with opposed spins and no net moment, has a gap that is 0.07 eV wider."]}, "run_times": {"this_property": ["HSE06 single point with band energies, 2 runs (8 atoms, 4×4×4 k-mesh, bands at 1 k-point, spin-polarised): 44 to 60 s each on 16 vCPUs (Intel Xeon).", "PBEsol+U single point, 3 runs (8 atoms, 16 k-points, spin-polarised): 6 to 10 s each on 4 vCPUs (Intel Xeon), summing to 24 s.", "PBEsol+U search for the lowest filling of the orbitals (8 atoms, 16 k-points, spin-polarised, light settings): 8 s on 4 vCPUs (Intel Xeon).", "Together these used 30 vCPU-minutes."]}}